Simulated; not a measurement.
{"formula": "LaPdAs", "space_group": "P6_3/mmc", "property": "electric field gradients and quadrupole couplings", "method": {"name": "r²SCAN", "program": "dft", "known_error": "In our tests on 74 crystals, 83 quadrupole couplings of various elements lay typically 10% from the measured ones, and within 25% four times in five, though small ones can be far off."}, "notes": ["The gradients are for atoms at rest. Vzz is the tensor's principal value of largest size. A coupling is the size of eQVzz/h, for the isotope's tabulated quadrupole moment Q (Stone, IAEA, INDC(NDS)-0833, 2021)."], "caution": "Some of these results are doubtful; see the notes after them.", "structure": {"cell": {"a": 4.406, "c": 8.01}, "sites": [["La", "2a", 0, 0, 0], ["Pd", "2c", "1/3", "2/3", 0.25], ["As", "2d", "1/3", "2/3", 0.75]], "relaxed_in": "r²SCAN", "starting_structure": "a calculated one from the Materials Project"}, "values": {"sites": {"La": {"Vzz_1e21_V_per_m2": -0.26, "asymmetry": 0.0, "isotope": "139La", "quadrupole_coupling_size_MHz": 1.29, "highest_NQR_line_MHz": 0.276}, "Pd": {"Vzz_1e21_V_per_m2": null}, "As": {"Vzz_1e21_V_per_m2": -8.29, "asymmetry": 0.0, "Vzz_axis": "along c", "isotope": "75As", "quadrupole_coupling_size_MHz": 62.3, "highest_NQR_line_MHz": 31.2}}}, "ground_state": {"method": "r²SCAN", "program": "dft", "energy_above_hull_meV_per_atom": 0, "magnetic_order": "none"}, "notes_on_the_results": {"notes": ["In 10²¹ V/m², Vzz comes out as +18.0 (asymmetry 0.00) at Pd. That isn't given as a value, since it's what is left of large parts that cancel, on which our codes have disagreed.", "By Löwdin's projections, As's p orbital along the axis of Vzz holds 1.40 electrons, and the two across it 1.27 each on average. These counts move charge from anions to cations, so they compare only between sites with like neighbours, and to about 0.03 electron. So small an imbalance says little about the gradient.", "At La, a coarser mesh of k-points may change the gradient by up to a quarter, or by 0.04 × 10²¹ V/m² where it is small."]}, "run_times": {"this_property": ["r²SCAN single point with electric field gradients (6 atoms, 3,610 k-points): 16 s on 16 vCPUs (Intel Xeon).", "r²SCAN single point with electric field gradients (6 atoms, 1,800 k-points): 21 s on 4 vCPUs (Intel Xeon).", "r²SCAN single point (6 atoms, 726 k-points): 17 s on 4 vCPUs (Intel Xeon).", "Together these used 6.8 vCPU-minutes."]}}